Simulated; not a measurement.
{"formula": "MgZr(BO3)2", "space_group": "R-3", "property": "large polarons", "method": {"name": "r²SCAN, by Fröhlich's model and Feynman's solution of it, from the band masses, the Born charges and the vibrations at Γ", "program": "dft", "known_error": "In our tests on six simple semiconductors and halides, the electrons' coupling lay within 20% of the value that follows from measurements in five (listed by Devreese, arXiv:cond-mat/0004497) and was half of it in CuCl (whose measured phonon we took from memory), and holes, edges of d or f bands and compounds of Pb, Bi or Po weren't tested."}, "notes": ["Masses are in electron masses, at the polar phonons' energy from each band edge, and α is the Fröhlich coupling. The model leaves out short-range forces, which can trap a carrier whatever its α.", "Here k is in the reciprocal vectors of the cell that is given.", "The remaining notes are on the crystal's structure and ground state.", "The gap in r²SCAN is typically 20 to 30% too narrow, by our tests."], "values": {"electron_frohlich_coupling": 5.31, "electron_polaron_binding_meV": 444, "electron_polaron_mass_m_e": null, "hole_frohlich_coupling": 5.06, "hole_polaron_binding_meV": 424, "hole_polaron_mass_m_e": null, "mean_longitudinal_polar_phonon_meV": 78}, "structure": {"cell": {"a": 4.753, "c": 15.169}, "sites": [["Mg", "3a", 0, 0, 0], ["Zr", "3b", 0, 0, 0.5], ["B", "6c", 0, 0, 0.2515], ["O", "18f", 0.0021, 0.2908, 0.2502]], "relaxed_in": "r²SCAN", "starting_structure": "a calculated one, made by putting other elements into a structure from the Materials Project or the Crystallography Open Database and relaxing it with the learned potential PET-OMat"}, "ground_state": {"method": "r²SCAN", "program": "dft", "energy_above_hull_meV_per_atom": 16, "magnetic_order": "none"}, "notes_on_the_results": {"notes": ["ε∞ is 3.39 and ε₀ is 12.4, and 1/ε∞ − 1/ε₀, as a mean over directions, is 0.214. The longitudinal polar modes that screen most lie between 33 and 172 meV. One mean stands for them only roughly.", "Electrons, at the zone-boundary point k = (0, 0.5, 1): the conductivity mass is 2.7, and α uses ⟨√m⟩² = 3.2. Summed over the polar modes, α is 5.31, and with a mean phonon of 77 meV the length √(ħ/2mω) is 3.9 Å. The polaron is bound by 444 meV, and its mass is 25. With the band's anisotropy, the coupling is taken to add to the polaron's mass as α = 6.42 would in a round band. By direction and band, the masses run from about 1.5 to 11 or more, so one mass stands for them only roughly. The polaron's mass counts as no value, since at so strong a coupling it rises steeply with any error in α, and the carrier may trap itself.", "Holes, at the zone-boundary point k = (0.5, 0, 0.5): the conductivity mass is 2.5, and α uses ⟨√m⟩² = 2.9. Summed over the polar modes, α is 5.06, and with a mean phonon of 78 meV the length √(ħ/2mω) is 4.1 Å. The polaron is bound by 424 meV, and its mass is 17. With the band's anisotropy, the coupling is taken to add to the polaron's mass as α = 5.98 would in a round band. By direction and band, the masses run from about 1.3 to 6.1 or more, so one mass stands for them only roughly. The polaron's mass counts as no value, since at so strong a coupling it rises steeply with any error in α, and the carrier may trap itself. Another valley at Γ, 0.14 eV further from the gap, is left out."]}, "run_times": {"this_property": ["r²SCAN DFPT Γ-point phonons, permittivity and Born charges with their ground state (10 atoms, 100 k-points, further k-points of its own for the field's response): 14 s on 16 vCPUs (AMD EPYC).", "r²SCAN single point with band energies, 5 runs (10 atoms, 100 k-points): from 5 s (bands at 3 k-points) to 17 s (bands at 189 k-points) on 4 vCPUs (AMD EPYC), summing to 50 s.", "Together these used 7.1 vCPU-minutes."]}}